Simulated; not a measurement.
{"formula": "Ba4Sn3O10", "space_group": "I4/mmm", "property": "point defect", "of": {"defect": "Ba on Sn's site", "site": ["Sn", "2a", 0, 0, 0]}, "method": {"name": "HSE06 supercell at one k-point, with the atoms held where r²SCAN left them after a search in PBEsol, and corrected for its size", "program": "VASP 6.6.1, with our DFT code for the band gap and the permittivities, and pydefect 0.10.1 for the correction", "known_error": "This sort of defect wasn't checked systematically, but donors' levels deeper than 0.1 eV were 0.3 eV from measured ones on average, and anion vacancies' 0.5 eV; it binds localised holes less deeply than our study in r²SCAN, by up to 2 eV in the widest gaps."}, "notes": ["VASP then ran HSE06 on four of the defect's structures and on the perfect cell, with the atoms held. Those are the states that were stable in r²SCAN or might become so, and the hybrid hasn't tested any other charge. The valence-band top is the perfect cell's highest level, moved by r²SCAN's step from its k-point to the true top, and the gap of 3.1 eV is HSE06's by our DFT code. These values leave out spin–orbit coupling, which hardly changes the ground state's gap.", "This Ba has no valence electron left to give once the defect's charge is −2, so at 0 the further holes are on the host's atoms. Only the nearest neighbours are listed, so longer bonds may be left out.", "The remaining notes are on the crystal's structure and ground state.", "The gap of an oxide of Zn, Cd, In or tetravalent Sn in r²SCAN is often half the real one."], "caution": "Some of these results are doubtful; see the notes after them.", "values": {"host_band_gap_eV": 3.13, "stable_charges": [0, -1, -2], "further_charges_may_be_stable": true, "transition_levels": [{"charges": "0/-1", "above_valence_band_eV": 0.11, "below_conduction_band_eV": 3.02}, {"charges": "-1/-2", "above_valence_band_eV": 1.15, "below_conduction_band_eV": 1.98}]}, "structure": {"cell": {"a": 4.143, "c": 29.83}, "sites": [["Ba", "4e", 0, 0, 0.2969], ["Ba", "4e", 0, 0, 0.4313], ["Sn", "2a", 0, 0, 0], ["Sn", "4e", 0, 0, 0.1387], ["O", "4c", 0, 0.5, 0], ["O", "4e", 0, 0, 0.0692], ["O", "4e", 0, 0, 0.2078], ["O", "8g", 0, 0.5, 0.1379]], "relaxed_in": "r²SCAN", "starting_structure": "a calculated one from the Alexandria database"}, "ground_state": {"method": "r²SCAN", "program": "our DFT code", "energy_above_hull_meV_per_atom": 0, "magnetic_order": "none"}, "notes_on_the_results": {"notes": ["Charges from 0 to −2 were calculated, in a supercell of 85 atoms whose images lie 9.3 Å apart. There, at one mean-value k-point, away from Γ, VASP relaxed ten defect structures with PBEsol, and then, with r²SCAN, the best at each charge that the defect held. A relaxation stops, often at its first step in the second functional, once it is predicted to gain under 4 meV more in the first or 8 meV in the second, and that gain is counted. One that runs out of steps may have up to 50 meV left. The size correction (after Kumagai and Oba) uses a static permittivity of 14.9 to 18.6 by axis. Of two sites it is on the one that is lowest at a charge of −2, by 0.55 eV in PBEsol. Its other charges were started only there, and on another site its levels may differ.", "As the Fermi level rises through the gap, the defect's charge goes from 0 to −1, then −2. (0/−1) lies 0.11 eV above the valence-band top and 3.02 eV below the conduction-band bottom. (−1/−2) lies 1.15 eV above the valence-band top and 1.98 eV below the conduction-band bottom. No positive state was found to be stable in the gap.", "Counting from the valence-band top, the study from r²SCAN's energies, in the same gap, has (0/−1) unsettled at 0.71 eV; (−1/−2) at 1.49 eV. That study's energy at a charge of −1 isn't plain r²SCAN's, whose self-interaction tends to spread a carrier. The trapped hole's energy is taken from its orbital, as calculated in the same structure without that carrier.", "At a charge of −2, it has 6 O at 2.35 to 2.38 Å, where Sn had 6 O at 2.07 Å. At a charge of −1, with one unpaired electron and 78% of the atoms' spin on two O, it has 6 O at 2.35 to 2.46 Å, where Sn had 6 O at 2.07 Å, and one O atom has moved 0.8 Å away from the defect's site. At a charge of 0, it has 6 O at 2.32 to 2.49 Å, where Sn had 6 O at 2.07 Å, and lies 0.3 Å off the site, and one O atom has moved 0.9 Å off its site.", "With self-interaction taken out, the study in r²SCAN traps a hole 1.49 eV from the valence-band top, at a charge of −1. Methods can differ by half an eV or more on such a carrier, even on one structure.", "No run was made at a positive charge, since the search stops where PBEsol shows no level of the defect's own for more holes, so such a state isn't ruled out.", "HSE06 often makes so wide a gap too narrow, by a few tenths of an eV or, in the widest, by over 2 eV, so levels may lie further from one edge or both than is given, and one just inside the true gap may be missed."]}, "run_times": {"this_property": ["Our DFT code, r²SCAN single point (17 atoms, 49 k-points): 8 s on 4 vCPUs (AMD EPYC).", "Our DFT code, HSE06 single point with band energies (17 atoms, 49 k-points, bands at 2 k-points): 71 s on 16 vCPUs (AMD EPYC).", "Our DFT code, r²SCAN single point with band energies (17 atoms, 81 k-points, bands at 4 k-points): 13 s on 4 vCPUs (AMD EPYC).", "Our DFT code, r²SCAN DFPT Γ-point phonons, permittivity and Born charges with their ground state (17 atoms, 81 k-points, further k-points of its own for the field's response): 46 s on 16 vCPUs (AMD EPYC).", "pydefect, finite-size charge corrections, 19 runs: 2 to 7 s each on 4 vCPUs (AMD EPYC), summing to 53 s.", "Its runs, timed or not, include those on the perfect crystal, and the semilocal search for the defect's structures."]}}